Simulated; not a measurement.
{"formula": "PaICl6", "space_group": "P-1", "property": "effective masses", "method": {"name": "r²SCAN+rVV10 without spin–orbit coupling or phonons, as the bare bands' conductivity masses, averaged over each edge's carriers at 300 K", "program": "The DFT code and BoltzTraP2 26.3.1"}, "notes": ["A carrier's mass is the harmonic mean over directions.", "The distance to the next band is the least at one k-point, among the states within 0.1 eV of the edge.", "Values are capped at 50 mₑ. A heavier mass is only rough, and the interpolation's noise can make it far too light.", "In reality an actinide's 5f bands are much changed by spin–orbit coupling and by correlation, which are left out, so the figures for any edge that is made of them are only a rough guide.", "Coordinates of k are in the reciprocal axes of the conventional cell.", "The remaining notes are on the crystal's structure and ground state.", "Few compounds of Pa have been made, so a missing competing phase is likelier than usual.", "Where empty 5f levels set the gap, that in r²SCAN+rVV10 can be far narrower than a hybrid functional's, and we haven't tested it against measurement.", "With spin–orbit coupling a gap in r²SCAN+rVV10 is usually too narrow, so it needn't be nearer the real one than the gap without."], "caution": "Some of these results are doubtful; see the notes after them.", "structure": {"cell": {"a": 6.445, "b": 7.121, "c": 7.023, "alpha": 62.14, "beta": 63.75, "gamma": 78.93}, "sites": [["Pa", "1a", 0, 0, 0], ["I", "1e", 0.5, 0.5, 0], ["Cl", "2i", 0.2134, 0.3447, 0.6963], ["Cl", "2i", 0.2181, 0.9393, 0.2427], ["Cl", "2i", 0.3088, 0.7998, 0.7493]], "relaxed_in": "r²SCAN+rVV10", "starting_structure": "a calculated one from the Alexandria database"}, "values": {"electron_mass_mₑ": 5.8, "electron_masses_by_direction_mₑ": {"at 5° from [1−10]": 2.1, "at 2° from c": 28, "at 7° from [11−1]": "over 50"}, "electron_density_of_states_mass_mₑ": 11, "effective_density_of_conduction_states_at_300_K_per_cm3": 8.5e+20, "conduction_bottom_at": "zone-boundary point k = (0.5, −0.5, 0)", "distance_to_the_next_conduction_band_eV": 0.07, "hole_mass_mₑ": 4.8, "hole_masses_by_direction_mₑ": {"at 10° from b": 2.8, "at 10° from [1−11]": 5.1, "at 16° from [10−1]": 14}, "hole_density_of_states_mass_mₑ": 5.4, "effective_density_of_valence_states_at_300_K_per_cm3": 3.1e+20, "valence_top_at": "Γ", "distance_to_the_next_valence_band_eV": 0.08}, "ground_state": {"method": "r²SCAN+rVV10", "program": "dft", "energy_above_hull_meV_per_atom": 32, "magnetic_order": "none"}, "notes_on_the_results": {"notes": ["Electrons, whose edge lies at the zone-boundary point k = (0.5, −0.5, 0): 2.08 mₑ at 5° from [1−10], 28.0 at 2° from c and 320 at 7° from [11−1], with a harmonic mean of 5.76. Their density-of-states mass, with all bands and valleys, is 10.5 mₑ. At the edge's own wavevector, the next band lies 0.15 eV higher. Among the states within 0.1 eV of the edge, that vertical distance falls to about 0.07 eV."], "on_the_method": {"known_error": "We have no test on bands as narrow as its electrons' and holes', whose masses depend strongly on the functional, and whose real carriers often hop as small polarons."}}, "run_times": {"this_property": ["r²SCAN+rVV10 single point with band energies, 5 runs (8 atoms, 48 k-points): from 6 s (bands at 267 k-points) to 20 s (bands at 320 k-points) on 16 vCPUs, summing to 56 s.", "BoltzTraP2, band interpolation and Boltzmann transport (8 atoms, 6 bands, 644 irreducible k-points): 14 s on 4 vCPUs (AMD EPYC).", "Together these used 16 vCPU-minutes."]}}